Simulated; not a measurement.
{"formula": "Sr3NiGa2", "space_group": "Pnma", "property": "Bader charges", "method": {"name": "r²SCAN, with Bader's analysis of the density", "program": "our DFT code", "known_error": "In our tests on over 100 crystals, our DFT code's and VASP's mean charges of an element differed by 0.01 e in the median, and by about 0.3 e at most, in perchlorates, where our DFT code's match a calculation with all the electrons."}, "notes": ["Sites are numbered by element in the order of the structure's list, and are given only where an element's atoms differ by 0.05 e or more.", "A Bader charge is not an oxidation state: in a salt it's usually smaller, and in an alloy it also counts how the atoms share the space.", "Our own script averages the atoms' charges, and gives any maximum of the density on a bond between two like atoms of a non-metal or metalloid to those atoms.", "Electrons between the atoms, as in an electride, count as an atom's unless the density has a maximum there."], "values": {"mean_charges_e": {"Sr": 1.24, "Ni": -1.01, "Ga": -1.35}, "charges_of_unlike_sites_e": {"Ga1": -1.56, "Ga2": -1.15}, "mean_basin_volumes_Å3": {"Sr": 24.0, "Ni": 25.4, "Ga": 41.1}}, "structure": {"cell": {"a": 12.389, "b": 4.479, "c": 12.936}, "sites": [["Sr", "4c", 0.0719, 0.25, 0.121], ["Sr", "4c", 0.1975, 0.25, 0.7978], ["Sr", "4c", 0.3937, 0.25, 0.057], ["Ni", "4c", 0.123, 0.25, 0.3585], ["Ga", "4c", 0.275, 0.25, 0.4754], ["Ga", "4c", 0.4463, 0.25, 0.816]], "relaxed_in": "r²SCAN", "starting_structure": "a calculated one from the Alexandria database"}, "ground_state": {"method": "r²SCAN", "program": "our DFT code", "energy_above_hull_meV_per_atom": 68, "magnetic_order": "none"}, "run_times": {"this_property": ["Our DFT code, r²SCAN single point with Bader charges (24 atoms, 126 k-points): 67 s on 16 vCPUs (Intel Xeon)."]}}